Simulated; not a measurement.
{"formula": "Sr4Sn2Bi5", "space_group": "P2/m", "property": "orbital make-up of the electronic states", "method": {"name": "r²SCAN+rVV10, with Löwdin's projections of the states", "program": "our DFT code", "known_error": "In our tests on 61 crystals, our DFT code and VASP agreed within 0.05 eV on a centre and 1 point on a share nine times in ten, but another choice of orbitals often changes a share by 10 to 60% of itself, and typically moves a centre by 0.1 eV, or by 0.3 for an early metal's d and 0.7 for a metal's p."}, "notes": ["Our DFT code projects the states on free atoms' orbitals, made orthogonal by Löwdin's method, and our own script averages over energy, so counts and shares are approximate.", "A shell's centre is the mean energy of the middle 80% of its filled states, over all its element's atoms, and its marks are the means around their 10% and 90% points. Its count includes its share of the bonds, so a formally empty shell has one too.", "Energies are from the Fermi level, and states are counted down to −17 eV. A shell may have gaps between its marks, so its centre is a mean and needn't be a level. Weight in a distant band can pull a mark far out, and the centre too.", "Densities of states are of both spins, and are converged to about 5%, except beside narrow peaks and in dips. Those at the Fermi level are averaged over about 0.1 eV, so beside a steep edge they take in its tail.", "The rest of the states lies in shells that aren't named, such as most elements' outer s, or in no orbital, as between the atoms. Most metals' empty p shells aren't projected on, so their neighbours' counts and shares take in part of that weight.", "The empty d shell of Sr is projected on for the shares, and not for the counts.", "The d shell of Sr is wide enough to take in part of the neighbours' states, so its weight at the Fermi level can be too high.", "These states are calculated without spin–orbit coupling, which would split Bi 6p and Sn 5p."], "values": {"filled_shells": {"Sn 5s": {"electrons_per_atom": 1.6, "centre_eV": -7.25, "lower_mark_eV": -9.5, "upper_mark_eV": -3.5}, "Sn 5p": {"electrons_per_atom": 3.2, "centre_eV": -2.27, "lower_mark_eV": -6.2, "upper_mark_eV": -0.5}, "Bi 6s": {"electrons_per_atom": 1.9, "centre_eV": -10.76, "lower_mark_eV": -12.0, "upper_mark_eV": -6.8}, "Bi 6p": {"electrons_per_atom": 3.8, "centre_eV": -2.25, "lower_mark_eV": -4.7, "upper_mark_eV": -0.6}}, "states_at_the_fermi_level_per_eV_per_atom": 0.42, "mean_states_per_eV_per_atom_in_ranges_from_the_fermi_level": {"−1.5 to 0 eV": 0.57, "−0.3 to 0 eV": 0.45, "0 to 0.3 eV": 0.4, "0 to 1.5 eV": 0.39}, "shares_at_the_fermi_level_percent": {"Bi 6p": 54, "Sr 4d": 21, "Sn 5p": 16, "Bi 6s": 4, "Sn 5s": 2, "the rest": 4}, "states_at_the_fermi_level_per_eV_per_atom_of_its_element": {"Sr 4d": 0.24, "Sn 5s": 0.054, "Sn 5p": 0.36, "Bi 6s": 0.034, "Bi 6p": 0.49}}, "structure": {"cell": {"a": 8.286, "b": 4.755, "c": 9.645, "beta": 96.72}, "sites": [["Sr", "2m", 0.2591, 0, 0.586], ["Sr", "2m", 0.2791, 0, 0.1151], ["Sn", "2n", 0.4106, 0.5, 0.3652], ["Bi", "1b", 0, 0.5, 0], ["Bi", "2n", 0.0346, 0.5, 0.3355], ["Bi", "2n", 0.3526, 0.5, 0.8549]], "relaxed_in": "r²SCAN+rVV10", "starting_structure": "a calculated one from the Alexandria database"}, "ground_state": {"method": "r²SCAN+rVV10", "program": "our DFT code", "energy_above_hull_meV_per_atom": 54, "magnetic_order": "none"}, "notes_on_the_results": {"notes": ["Within 1.5 eV of the Fermi level the density of states, per eV and atom and averaged over about 0.1 eV, is highest (0.87) at −1.40 eV. Within 1.5 eV of the Fermi level it is lowest (0.29) at +0.45 eV."]}, "run_times": {"this_property": ["Our DFT code, r²SCAN+rVV10 single point with density of states, 2 runs (11 atoms, 160 k-points, 784-point k-mesh for the density of states): 51 to 72 s each on 16 vCPUs (AMD EPYC).", "Of these, the runs added for the analysis of the shells (methods run: r²SCAN+rVV10) used 19 vCPU-minutes.", "Of these, the runs added for the analysis of the Fermi level (methods run: r²SCAN+rVV10) used 14 vCPU-minutes.", "A calculation may also rest on runs that weren't added for it."]}}